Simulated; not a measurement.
{"formula": "Ca2Co2Ga3", "space_group": "C2/m", "property": "magnetic ground state among collinear orders", "method": {"name": "r²SCAN", "program": "dft", "known_error": "On metals of V to Ni other than oxides and halides in our tests, it told rightly whether a magnet has a net moment or is an antiferromagnet in 82 of 96, made strong magnets' net moments 14% too large on average, and gave moments to 13 of 22 that have no magnetic order. Its competing phases and elements may have used any of our builds. Put on one zero, their energies agreed within 0.13 meV per atom in nine of ten, but about one magnetic run in fifty ended in another state."}, "notes": ["The moments are spins alone, and a site's is that within a sphere whose radius is about 0.4 of its atom's shortest bond.", "r²SCAN puts the magnetic metals Cr, Fe and Co too low in energy beside many of their compounds, so one that has been made can seem unstable, most of all where that element is among its competing phases.", "Plain r²SCAN's moments in the antiferromagnetic metals that we tested were about right where the measured ones are large, but 1 to 2 μB too high where those are about 2 μB or less. Plain r²SCAN also gives moments, small or large, to many metals that have no magnetic order."], "caution": "Some of these results are doubtful; see the notes after them.", "structure": {"cell": {"a": 10.371, "b": 3.997, "c": 7.224, "beta": 120.4}, "sites": [["Ca", "4i", 0.3571, 0, 0.2347], ["Co", "4i", 0.3866, 0, 0.807], ["Ga", "2a", 0, 0, 0], ["Ga", "4i", 0.1559, 0, 0.4413]], "relaxed_in": "r²SCAN", "starting_structure": "a calculated one from the Alexandria database"}, "values": {"magnetic_order": "antiferromagnetic", "kind_of_order_is_decided_in_this_method": true, "net_moment_μB_per_formula_unit": 0.0, "site_moments_μB": {"Co": [1.12, -1.12]}, "list_of_orders": [{"order": "the ground state's order (spins opposed in none of the Co–Co pairs at 2.64 Å, none at 3.95 Å and all at 4.34 Å)", "energy_meV_per_magnetic_atom": -17.1}, {"order": "spins opposed in none of the Co–Co pairs at 2.64 Å, all at 3.95 Å, half at 4.34 Å and 1/3 at 6.96 Å", "energy_meV_per_magnetic_atom": -13.7}, {"order": "spins opposed in none of the Co–Co pairs at 2.64 Å, all at 3.95 Å, half at 4.34 Å and 2/3 at 6.96 Å", "energy_meV_per_magnetic_atom": -13.5}, {"order": "spins opposed in none of the Co–Co pairs at 2.64 Å, none at 3.95 Å and all at 4.34 Å", "energy_meV_per_magnetic_atom": -6.2}, {"order": "parallel spins", "energy_meV_per_magnetic_atom": 0}, {"order": "spins opposed in all of the Co–Co pairs at 2.64 Å, all at 3.95 Å and half at 4.34 Å", "energy_meV_per_magnetic_atom": 19.2}]}, "ground_state": {"method": "r²SCAN", "program": "dft", "energy_above_hull_meV_per_atom": 122}, "notes_on_the_results": {"notes": ["By their coarse meshes of k-points, the list's energies can be several meV off.", "Spins are parallel out to 4.00 Å, and opposed in all of the Co–Co pairs at 4.36 Å and in none at 4.76 Å. The spins form alternating (010) layers, 2.0 Å apart.", "This is the lowest state found from 15 collinear starts. The list's distances and energies, per Co, are from rougher runs with fewer k-points, on the structure relaxed from parallel spins. With the two compared states relaxed and with the full k-points, this state lies 21 meV per Co below parallel spins. The list leaves out further states, from −6.6 up."]}}